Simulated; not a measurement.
{"formula": "SrAlGeH", "space_group": "P3m1", "property": "electronic permittivity and Born charges", "method": {"name": "HSE06 perturbation theory, with the ions held, on the structure from r²SCAN", "program": "dft", "known_error": "In our tests of HSE06 on 19 crystals without moments, the electronic permittivity was typically 2% from the measured one, and at worst 35% too low."}, "notes": ["The indices and the reflectance, at normal incidence, hold well below the gap and above the vibrations, and the polarisability is by Clausius and Mossotti's relation. A single permittivity is a mean over directions, and the single index and the reflectance follow from the mean electronic permittivity. The principal indices are listed lowest first, and the birefringence is their spread.", "Tensors have x along a and y in the plane of a and b, and a Born tensor is that of the atom at its site's listed position, with a row for each direction of the field.", "The structure's stability wasn't tested in HSE06."], "caution": "Some of these results are doubtful; see the notes after them.", "values": {"electronic_permittivity": 11.2, "refractive_index": 3.34, "principal_refractive_indices": [3.063, 3.47, 3.47], "birefringence": 0.407, "reflectance_below_the_gap": 0.291, "electronic_polarisability_Å3_per_formula_unit": 14.3, "electronic_permittivity_tensor": [[12.0, 0, 0], [0, 12.0, 0], [0, 0, 9.38]], "born_charges_e": [{"site": "Sr", "mean": 2.28, "tensor": [[2.08, 0, 0], [0, 2.08, 0], [0, 0, 2.68]]}, {"site": "Al", "mean": 1.77, "tensor": [[2.11, 0, 0], [0, 2.11, 0], [0, 0, 1.08]]}, {"site": "Ge", "mean": -2.56, "tensor": [[-2.82, 0, 0], [0, -2.82, 0], [0, 0, -2.02]]}, {"site": "H", "mean": -1.49, "tensor": [[-1.37, 0, 0], [0, -1.37, 0], [0, 0, -1.74]]}]}, "structure": {"cell": {"a": 4.24, "c": 4.99}, "sites": [["Sr", "1a", 0, 0, 0], ["Al", "1b", "1/3", "2/3", 0.4578], ["Ge", "1c", "2/3", "1/3", 0.5601], ["H", "1b", "1/3", "2/3", 0.1111]], "relaxed_in": "r²SCAN", "starting_structure": "a calculated one from the Materials Project"}, "ground_state": {"method": "r²SCAN", "program": "dft", "energy_above_hull_meV_per_atom": 0, "magnetic_order": "none"}, "notes_on_the_results": {"notes": ["Where the gap without exact exchange is narrow or closed, as it is here, HSE06's electronic permittivity can be far off.", "The remaining notes are on the crystal's structure and ground state.", "At its size, the gap in r²SCAN is typically 20 to 40% too narrow, by our tests, and can be under half the real one."]}, "run_times": {"this_property": ["HSE06 single point (4 atoms, 72 k-points): 9 s on 16 vCPUs (AMD EPYC).", "HSE06 DFPT permittivity and Born charges with their ground state (4 atoms, 72 k-points, 600-point k-mesh for the field's response in a reduced basis, 2,560-point k-mesh for the sum of the electric susceptibility, 3×3×3 k-mesh for the exact exchange in that response): 7.7 min on 32 vCPUs (AMD EPYC).", "Together these used 4.1 vCPU-hours."]}}